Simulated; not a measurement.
{"formula": "K3Ag2F7", "space_group": "Ccce", "property": "Bader charges", "method": {"name": "r²SCAN, with Bader's analysis of the density", "program": "our DFT code", "known_error": "In our tests on over 100 crystals, our DFT code's and VASP's mean charges of an element differed by 0.01 e in the median, and by about 0.3 e at most, in perchlorates, where our DFT code's match a calculation with all the electrons."}, "notes": ["Sites are numbered by element in the order of the structure's list, and are given only where an element's atoms differ by 0.05 e or more.", "A Bader charge is not an oxidation state: in a salt it's usually smaller, and in an alloy it also counts how the atoms share the space.", "Our own script averages the atoms' charges, and gives any maximum of the density on a bond between two like atoms of a non-metal or metalloid to those atoms.", "Electrons between the atoms, as in an electride, count as an atom's unless the density has a maximum there."], "caution": "The crystal's structure or ground state is in some doubt; see the notes after the results.", "structure": {"origin_choice": 2, "cell": {"a": 6.115, "b": 21.645, "c": 6.114}, "sites": [["K", "4a", 0, 0.25, 0.25], ["K", "8f", 0, 0.0671, 0.25], ["Ag", "8f", 0, 0.651, 0.25], ["F", "4b", 0, 0.25, 0.75], ["F", "8f", 0, 0.5507, 0.25], ["F", "16i", 0.2357, 0.1542, 0.0138]], "relaxed_in": "r²SCAN", "starting_structure": "a measured one from the Crystallography Open Database"}, "values": {"mean_charges_e": {"K": 0.91, "Ag": 1.2, "F": -0.73}, "charges_of_unlike_sites_e": {"F1": -0.68, "F2": -0.78, "F3": -0.72}, "mean_basin_volumes_Å3": {"K": 20.3, "Ag": 14.0, "F": 15.8}}, "ground_state": {"method": "r²SCAN", "program": "our DFT code", "energy_above_hull_meV_per_atom": 15, "magnetic_order": "none"}, "notes_on_the_results": {"notes": ["The remaining notes are on the crystal's structure and ground state.", "By the formula's charges, there are holes on its Ag or its anions, which r²SCAN may spread too far. So the real crystal may have moments or a gap, as most other salts with such holes do in our calculations."]}, "run_times": {"this_property": ["Our DFT code, r²SCAN single point with Bader charges (24 atoms, 288 k-points): 26 s on 16 vCPUs (AMD EPYC)."]}}